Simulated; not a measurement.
{"material": "amorphous As₂₉Ge₁₆Si₁₃Te₄₂", "nominal_atomic_percent": {"As": 29.0, "Ge": 16.0, "Si": 13.0, "Te": 42.0}, "how_its_cells_were_made": "A learned potential (a NEP) cooled 6 melts of about 100 atoms (starting temperature 1200 K) at 0.7 K/ps, under 0.3 GPa, and another, PET-MAD, annealed them. VASP, in r²SCAN+rVV10 without spin, then relaxed each glass's atoms and volume at 0 K. The melts were cooled under a load, which was chosen to bring six trial glasses near their measured densities. So fast a quench leaves more disorder than a real glass has, and the composition may really crystallise or unmix.", "cells": 6, "density": {"method": "The volume that VASP's r²SCAN+rVV10 gave after the learned potential's quench.", "known_error": "It was about 4% under the measured density in 32 chalcogenide glasses and films.", "g_per_cm3": 4.83}, "thermal_conductivity": {"method": "Calculated by the harmonic theory of Allen and Feldman, in r²SCAN+rVV10 without spin, by our plane-wave PAW DFT code. That relaxed each cell's atoms again at its volume, to 0.003 eV/Å, and found its force constants by perturbation theory, at 300 eV and Γ. They were interpolated to 4×4×4 wavevectors, with the long-ranged forces of the Born charges. Those forces are left out in cells 1, 4 and 6, where the filled and empty levels at that k-point, which may be a defect's, lie within 0.5 eV, and the levels there are smeared by 0.05 eV. A mode's diffusivity sums its couplings to the others by the heat flux, and we gave that sum's delta function a Gaussian's standard deviation of 0.38 to 0.42 meV, which is four spacings of the lower half of the modes. The modes have Bose–Einstein statistics, and the structure is frozen at every temperature. Anharmonicity, the long free paths of sound waves, any electrons' heat and a film's interfaces are left out.", "known_error": "It usually reads low, and it failed its check on changes. For about 35 chalcogenide glasses and films at room temperature, it gave a median of about 0.75 of the measured value, and 0.6 to 1.15 for eight in ten. Most bulk selenides read about 0.7, as did Ge₂Sb₂Te₅, the best-measured film, while one laboratory's films and two Te-rich glasses mostly read high. It followed the changes among bulk Ge–Ga–Se glasses, but among like tellurides it did worse than assuming none. Other temperatures are unchecked, and many such glasses soften or crystallise below 600 K.", "numerical_tests": "In tests on about ten chalcogenide cells, another k-point moved the value at 300 K by up to 4%, and the recommended 500 eV by about 1% at most. Leaving out the Born charges' forces lowered it by 2 to 6%. VASP's force constants, with our own sum, gave 7% more in one cell. Twice the atoms moved GeSe₂'s by −1 ± 3%.", "at_300_k_w_per_m_k": 0.13, "its_standard_error_over_the_cells": 0.004, "by_cell_at_300_k_w_per_m_k": {"1": 0.131, "2": 0.138, "3": 0.113, "4": 0.138, "5": 0.135, "6": 0.125}, "thermal_diffusivity_at_300_k_mm2_per_s": 0.104, "by_temperature_w_per_m_k": {"100 K": 0.121, "150 K": 0.126, "200 K": 0.128, "250 K": 0.129, "300 K": 0.13, "400 K": 0.131, "500 K": 0.131, "600 K": 0.131}}, "minimum_thermal_conductivity": {"method": "Cahill and Pohl's formula, for comparison, with the speeds of sound from Voigt's averages of VASP's r²SCAN+rVV10 elastic constants. For those a learned potential proposed how the ions follow a strain.", "known_error": "It reads high. For about 35 chalcogenides, the value at 300 K was a median 1.3 times the measured one, and 1.1 to 2.1 for eight in ten. Such cells' Young's moduli average about 14% under the measured ones, so the speeds are probably a little low.", "longitudinal_and_transverse_speeds_km_per_s": [2.51, 1.4], "at_300_k_w_per_m_k": 0.29, "at_high_temperature_w_per_m_k": 0.3}, "thermodynamics": {"method": "Our harmonic sums over the same r²SCAN+rVV10 modes of our DFT code, at constant volume.", "known_error": "They weren't checked against measurements. They leave out anharmonicity, expansion, the glass transition and the configurational entropy.", "heat_capacity_j_per_g_k": {"100 K": 0.189, "150 K": 0.224, "200 K": 0.243, "250 K": 0.253, "300 K": 0.259, "400 K": 0.266, "500 K": 0.269, "600 K": 0.271}, "vibrational_entropy_at_300_k_j_per_k_and_mole_of_atoms": 40.8, "zero_point_energy_mev_per_atom": 27.9}, "vibrations": {"method": "Our sums over the same harmonic r²SCAN+rVV10 modes and Allen–Feldman diffusivities of our DFT code, with the cells pooled. A participation ratio is 1 where all atoms share a mode's energy equally.", "known_error": "They weren't checked against measurements. In four cells of various glasses, VASP's wavenumbers agreed within about 5 cm⁻¹ (root mean square). So small a cell describes the lowest band poorly, and overstates a localised mode's participation ratio.", "columns": ["per cent of the modes", "their mean diffusivity in mm²/s", "per cent of the conductivity at 300 K", "their mean participation ratio at Γ", "per cent of the infrared intensity at Γ, by the Born charges of cells 2, 3 and 5"], "by_wavenumber_per_cm": {"0 to 50": [16.1, 0.295, 48.4, 0.33, 4.0], "50 to 100": [27.5, 0.145, 40.3, 0.39, 9.1], "100 to 150": [13.9, 0.047, 6.6, 0.23, 11.5], "150 to 200": [13.1, 0.018, 2.2, 0.11, 13.3], "200 to 250": [14.1, 0.013, 1.7, 0.08, 14.3], "250 to 300": [2.9, 0.004, 0.1, 0.04, 4.9], "300 to 350": [4.4, 0.007, 0.2, 0.03, 18.8], "350 to 400": [6.7, 0.009, 0.5, 0.04, 18.8], "400 to 450": [1.2, 0.003, 0.0, 0.03, 4.9], "450 to 500": [0.1, 0.002, 0.0, 0.03, 0.5], "500 to 550": [0.1, 0.0, 0.0, 0.02, 0.0]}}, "dielectric_response": {"method": "Perturbation theory in r²SCAN+rVV10 by our DFT code, on one shifted k-point, with the ions' part from the harmonic modes at Γ. One soft mode can dominate that part in a cell, so these are medians over cells 2, 3 and 5.", "known_error": "These weren't checked against measurements, and defect levels in a quenched cell's gap can inflate them. In 99 chalcogenide cells the electronic constant was a median 6% above that of a method in VASP, and the static one 9%. In cells 2, 3 and 5, the program warned that the k-points may be too few for this response.", "electronic_dielectric_constant": 12.3, "static_dielectric_constant": 19.5, "mean_born_charges_e": {"As": -0.15, "Ge": 1.76, "Si": 1.73, "Te": -1.12}}, "run_times": ["r²SCAN+rVV10 relaxation, perturbation theory and Allen–Feldman sums in our DFT code, 3 runs (98 to 102 atoms): 969 to 1,186 s each on 16 vCPUs (AMD EPYC).", "r²SCAN+rVV10 relaxation, perturbation theory with a field and Allen–Feldman sums in our DFT code, 3 runs (98 to 102 atoms): 970 to 1,096 s each on 16 vCPUs (AMD EPYC)."]}